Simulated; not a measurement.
{"formula": "MgNb2O6", "space_group": "Pbcn", "property": "orbital make-up of the electronic states", "method": {"name": "r²SCAN, with Löwdin's projections of the states", "program": "our DFT code", "known_error": "In our tests on 61 crystals, our DFT code and VASP agreed within 0.05 eV on a centre and 1 point on a share nine times in ten, but another choice of orbitals often changes a share by 10 to 60% of itself, and typically moves a centre by 0.1 eV, or by 0.3 for an early metal's d and 0.7 for a metal's p."}, "notes": ["Our DFT code projects the states on free atoms' orbitals, made orthogonal by Löwdin's method, and our own script averages over energy, so counts and shares are approximate.", "A shell's centre is the mean energy of the middle 80% of its filled states, over all its element's atoms, and its marks are the means around their 10% and 90% points. Its count includes its share of the bonds, so a formally empty shell has one too.", "What a shell has below the lowest energy that is counted, as in the 2s bands of N, O and F, is left out, so its count can be short.", "Energies are from the valence-band top, and states are counted down to −12 eV. A shell may have gaps between its marks, so its centre is a mean and needn't be a level. Weight in a distant band can pull a mark far out, and the centre too.", "The shares of the highest filled and the lowest empty state are means over any states that are degenerate with them. Those within 0.3 eV can differ, since a flatter band nearby can outweigh that state.", "The rest of the states lies in shells that aren't named, such as most elements' outer s, or in no orbital, as between the atoms. Most metals' empty p shells aren't projected on, so their neighbours' counts and shares take in part of that weight.", "The remaining notes are on the crystal's structure and ground state.", "In a wide-gap oxide of Ti, V, Nb, Ta, Mo or W, the gap in r²SCAN is typically 0 to 15% below the measured edge of absorption, by our tests."], "structure": {"cell": {"a": 14.218, "b": 5.716, "c": 5.028}, "sites": [["Mg", "4c", 0, 0.1654, 0.25], ["Nb", "8d", 0.1597, 0.3161, 0.748], ["O", "8d", 0.0793, 0.1154, 0.5904], ["O", "8d", 0.0958, 0.3948, 0.0714], ["O", "8d", 0.2444, 0.3751, 0.4202]], "relaxed_in": "r²SCAN", "starting_structure": "a measured one from the Crystallography Open Database"}, "values": {"filled_shells": {"Nb 4d": {"electrons_per_atom": 2.5, "centre_eV": -3.38, "lower_mark_eV": -4.7, "upper_mark_eV": -1.4}, "O 2p": {"electrons_per_atom": 4.9, "centre_eV": -2.08, "lower_mark_eV": -4.3, "upper_mark_eV": -0.4}}, "shares_within_0.3_eV_of_the_valence_band_top_percent": {"O 2p": 96, "Nb 4d": 2, "the rest": 2}, "shares_within_0.3_eV_of_the_conduction_band_bottom_percent": {"Nb 4d": 77, "O 2p": 19, "the rest": 5}, "shares_of_the_highest_filled_state_percent": {"O 2p": 98, "Nb 4d": 1, "the rest": 1}, "shares_of_the_lowest_empty_state_percent": {"Nb 4d": 78, "O 2p": 18, "the rest": 4}}, "ground_state": {"method": "r²SCAN", "program": "our DFT code", "energy_above_hull_meV_per_atom": 0, "magnetic_order": "none"}, "run_times": {"this_property": ["Our DFT code, r²SCAN single point with density of states (36 atoms, 75 k-points, 440-point k-mesh for the density of states): 74 s on 16 vCPUs (AMD EPYC)."]}}